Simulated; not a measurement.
{"material": "amorphous Si₄₈B₂₉H₂₃ at 2.258 g/cm³", "nominal_atomic_percent": {"B": 29.0, "H": 23.0, "Si": 48.0}, "how_its_cells_were_made": "Learned potentials (NEPs) cooled 6 melts of about 119 atoms (starting temperature 2100 to 2400 K) at 4.6 to 5.3 K/ps, at the stated density. Of several coolings of each, the amorphous one of lowest energy was annealed by the learned potential PET-MAD. The amorphous ones were 6 from NEP89. VASP, in r²SCAN+rVV10 without spin, then relaxed each glass's atoms at 0 K. Springs hindered gas molecules from forming while it was hot. The density is an input. So fast a quench leaves far more dangling bonds than a real film has, and the composition may really crystallise or unmix.", "cell": "Number 1 of 6. One cell's values scatter about the glass's.", "atoms_in_the_cell": {"B": 35, "H": 27, "Si": 57}, "structure": {"method": "A learned potential's quench, last relaxed in r²SCAN+rVV10 by our DFT code.", "cubic_cell_side_angstrom": 11.385, "positions_angstrom": {"B": [[4.86, 8.69, 9.88], [4.3, 9.8, 1.11], [5.59, 9.3, 0.0], [2.67, 3.51, 3.17], [2.66, 10.62, 10.29], [6.3, 6.34, 6.88], [9.82, 8.75, 3.14], [3.35, 1.94, 3.13], [9.31, 4.27, 5.37], [10.98, 4.55, 5.6], [5.55, 10.4, 10.02], [5.16, 11.02, 0.24], [9.89, 4.65, 6.99], [4.2, 0.16, 10.29], [0.56, 3.17, 5.85], [8.69, 2.66, 5.4], [9.99, 3.1, 7.94], [8.7, 1.97, 7.01], [6.79, 7.83, 7.51], [11.32, 1.54, 5.93], [0.33, 2.39, 7.34], [2.75, 9.57, 0.27], [3.42, 11.15, 0.39], [9.67, 1.31, 5.73], [8.32, 8.14, 2.42], [10.77, 7.88, 5.88], [4.05, 8.43, 0.05], [3.03, 8.9, 10.06], [8.88, 9.61, 1.88], [1.63, 1.98, 3.34], [10.31, 1.37, 7.35], [6.98, 7.73, 5.73], [10.42, 2.83, 4.92], [0.08, 4.1, 7.24], [8.55, 3.67, 6.81]], "H": [[0.15, 7.99, 4.97], [0.58, 3.28, 9.96], [0.12, 5.45, 5.02], [2.26, 4.32, 2.35], [9.36, 0.34, 5.11], [1.75, 9.27, 0.84], [0.83, 4.8, 7.85], [8.26, 2.81, 10.03], [0.61, 0.64, 5.55], [7.83, 2.42, 4.63], [4.27, 1.25, 9.83], [10.92, 6.97, 6.63], [10.26, 2.53, 3.72], [9.56, 5.77, 7.49], [8.84, 10.33, 6.01], [1.57, 1.75, 4.49], [2.24, 8.14, 9.6], [7.19, 8.14, 2.8], [3.68, 1.27, 2.19], [5.22, 6.31, 6.33], [1.63, 3.32, 5.42], [6.61, 8.83, 0.39], [5.88, 0.39, 0.81], [2.83, 0.6, 0.97], [3.94, 1.7, 4.15], [0.59, 8.44, 8.33], [9.85, 3.23, 9.11]], "Si": [[7.1, 0.08, 9.49], [9.73, 6.42, 9.06], [9.36, 9.09, 6.59], [2.18, 7.6, 2.91], [8.01, 1.95, 1.58], [10.22, 4.53, 0.27], [2.57, 5.58, 10.53], [5.82, 4.07, 4.67], [5.37, 7.84, 4.25], [6.52, 5.83, 3.4], [3.3, 7.88, 6.65], [8.76, 5.52, 3.95], [6.18, 2.44, 2.99], [6.12, 5.45, 10.65], [0.13, 3.16, 2.84], [0.99, 0.2, 10.01], [11.27, 0.3, 0.6], [5.44, 3.32, 10.13], [0.98, 0.17, 2.68], [8.86, 7.72, 4.66], [5.49, 9.02, 6.5], [6.78, 4.46, 6.82], [3.35, 6.69, 4.68], [2.25, 2.14, 7.8], [2.17, 9.84, 5.97], [3.43, 6.07, 8.32], [8.98, 10.21, 9.61], [8.07, 11.26, 2.61], [11.12, 7.89, 0.26], [3.4, 0.2, 6.92], [10.55, 5.29, 2.47], [0.24, 5.97, 10.41], [6.05, 0.19, 3.76], [4.65, 9.83, 3.07], [8.46, 8.28, 8.48], [5.62, 11.32, 6.04], [8.37, 5.49, 10.67], [10.24, 2.35, 1.06], [10.19, 10.7, 3.29], [5.5, 6.99, 8.95], [9.93, 9.86, 0.26], [3.51, 4.39, 4.81], [3.37, 3.4, 11.11], [3.48, 3.96, 7.12], [5.44, 2.98, 7.88], [0.29, 9.39, 7.22], [6.91, 1.17, 7.49], [10.72, 11.16, 8.43], [2.36, 9.85, 3.62], [5.25, 5.5, 1.48], [1.72, 2.34, 9.99], [3.42, 6.83, 1.0], [4.34, 3.3, 1.84], [7.25, 2.0, 10.77], [3.95, 10.23, 8.77], [8.97, 7.13, 0.84], [11.32, 7.49, 2.53]]}}, "density": {"method": "It's an input.", "g_per_cm3": 2.26}, "pressure": {"method": "The static pressure at that density, in r²SCAN+rVV10 by our DFT code.", "known_error": "It was within 1.5 GPa of VASP's in 19 films. It depends on the quench, and isn't a prediction of a deposited film's stress.", "gpa": 5.7}, "thermal_conductivity": {"method": "Calculated by the harmonic theory of Allen and Feldman, in r²SCAN+rVV10 without spin, by our plane-wave PAW DFT code. That relaxed the cell's atoms again at its volume, to 0.003 eV/Å, and found its force constants by perturbation theory, at 500 eV and the k-point (¼, ¼, ¼). They were interpolated to 4×4×4 wavevectors. The long-ranged forces of the Born charges are left out in this cell, where the filled and empty levels at that k-point, which may be a defect's, lie within 0.5 eV, and the levels there are smeared by 0.05 eV. A mode's diffusivity sums its couplings to the others by the heat flux, and we gave that sum's delta function a Gaussian's standard deviation of 1.4 meV, which is four spacings of the lower half of the modes. The modes have Bose–Einstein statistics, and the structure is frozen at every temperature. Anharmonicity, the long free paths of sound waves, any electrons' heat and a film's interfaces are left out.", "known_error": "It failed its check, and can read far too low. For 17 films of silicon nitride, silicon and carbon at room temperature, it gave a median 0.7 of the measured value, and 0.4 to 1.0 for eight in ten. It told them apart no better than one constant does. Hydrogenated silicon came out at a third of the measured value, and a bulk diamond-like carbon at under a tenth. Three carbon films read 0.8 to 1.5 at room temperature, and 0.4 to 0.9 at 100 K.", "cautions": ["Some of these results are doubtful; see the notes after them."], "at_300_k_w_per_m_k": 0.648, "along_x_y_and_z_at_300_k_w_per_m_k": [0.629, 0.658, 0.656], "by_temperature_w_per_m_k": {"100 K": 0.375, "150 K": 0.497, "200 K": 0.571, "250 K": 0.618, "300 K": 0.648, "400 K": 0.683, "500 K": 0.702, "600 K": 0.713}, "notes_on_the_results": {"cautions": ["In this cell, halving or doubling the Gaussian changes the value at 100 K by 16%."]}}, "run_times": ["r²SCAN+rVV10 relaxation, perturbation theory and Allen–Feldman sums in our DFT code (119 atoms): 722 s on 16 vCPUs (AMD EPYC)."]}